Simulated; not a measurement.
{"formula": "C13H17N5OS2Zn", "space_group": "P-1", "property": "relaxed structure and formation energy", "method": {"name": "r²SCAN+rVV10", "program": "dft", "known_error": "On molecular and organic crystals with hydrogen in our tests, none with a Hubbard U, it put 14 formation energies 0.1 eV per atom below their measured enthalpies, and made volumes 5% too small, on average. Its competing phases and elements may have used any of our builds. Put on one zero, their energies agreed within 0.13 meV per atom in nine of ten, but about one magnetic run in fifty ended in another state."}, "notes": ["The hull is built from a list of measured and predicted phases of these elements, in the same method. Most of those were relaxed by a learned potential and then loosely by DFT, which in a few left the potential's cell as it was.", "The formation energy leaves out zero-point energy, which matters with so much hydrogen, and in our tests those of compounds rich in N–H bonds lay 0.06 to 0.19 eV per atom below their measured enthalpies.", "The cohesive energy is relative to free atoms, and not to free molecules.", "An organic compound can lie far above the hull and still keep, since its bonds change only over high barriers.", "The groups are judged by their atoms' distances, and leave out bonds to metals.", "A label such as C1 counts that element's sites, in the structure's order.", "The formation energy is relative to hcp Zn, graphite, O₂ molecules, N₂ molecules, H₂ molecules and orthorhombic S₈.", "Our list of phases has no other structure of this formula, so none was compared.", "In a crystal of molecules, the gap in r²SCAN+rVV10 was typically 35 to 45% narrower than by G₀W₀ in our tests."], "values": {"formation_energy_eV_per_atom": -0.13, "energy_above_hull_meV_per_atom": 204, "cohesive_energy_eV_per_atom": 4.61, "band_gap_eV": 2.5, "gap_is_direct": true, "least_direct_gap_eV": 2.5, "density_g_per_cm3": 1.62, "volume_Å3_per_atom": 10.19, "magnetic_order": "none", "covalent_groups_of_non_metals_per_formula_unit": {"C11H17N3O": 1, "CNS": 2}, "dimensions_of_bonding": 0, "is_polar": false, "nearest_neighbours_Å": {"O–H": 0.97, "N–H": 1.02, "C–H": 1.08, "C–N": 1.17, "C–S": 1.61, "Zn–N": 1.96}, "neighbours": {"Zn": "5 N at 1.96 to 2.19 Å [distorted ZnN₅ trigonal bipyramid]", "C1, C3 and C4": "2 H at 1.09 to 1.10 Å (108° apart), 1 N at 1.45 to 1.47 Å and 1 C at 1.51 to 1.52 Å (N–C–C 108 to 111°)", "C2": "2 H at 1.09 Å (108° apart), 1 O at 1.43 Å and 1 C at 1.51 Å (O–C–C 112°)", "C5 and C12": "1 N at 1.17 to 1.18 Å and 1 S at 1.61 to 1.62 Å (N–C–S 179°)", "C6, C7 and C10": "1 H at 1.08 to 1.09 Å and 2 C at 1.39 Å (C–C–C 118 to 119°)", "C8": "3 H (2 at 1.09 and 1 at 1.10 Å) and 1 C at 1.49 Å", "C9 and C13": "1 N at 1.28 to 1.34 Å and 2 C at 1.39 to 1.49 Å", "C11": "1 H at 1.08 Å, 1 N at 1.33 Å and 1 C at 1.39 Å (N–C–C 122°)", "O": "1 H at 0.97 Å and 1 C at 1.43 Å", "N1": "1 H at 1.02 Å, 2 C at 1.47 Å (C–N–C 112°) and 1 Zn at 2.16 Å", "N2 and N4": "1 C at 1.17 to 1.18 Å and 1 Zn at 1.96 to 1.97 Å (C–N–Zn 150 to 170°)", "N3": "2 C at 1.28 and 1.45 Å (125° apart) and 1 Zn at 2.08 Å", "N5": "2 C at 1.33 and 1.34 Å (120° apart) and 1 Zn at 2.19 Å", "H1, H3, H4, H5, H6, H7, H8, H9, H11, H12, H13, H14, H15, H16 and H17": "1 C at 1.08 to 1.10 Å", "H2": "1 N at 1.02 Å, facing 1 O at 2.03 Å (N–H···O 147°)", "H10": "1 O at 0.97 Å, facing 1 S at 2.39 Å (O–H···S 150°)", "S1 and S2": "1 C at 1.61 to 1.62 Å"}, "lowest_mixture_of_other_formulas": [{"formula": "C", "share_of_atoms": 0.321}, {"formula": "(NH4)2S", "space_group": "Fm-3m", "share_of_atoms": 0.282, "formation_energy_eV_per_atom": -0.377, "structure_is_from": "OQMD"}, {"formula": "NH3", "space_group": "P2_13", "share_of_atoms": 0.205, "formation_energy_eV_per_atom": -0.365, "structure_is_from": "the Materials Project"}, {"formula": "NH4CH2O2N", "space_group": "Ibam", "share_of_atoms": 0.141, "formation_energy_eV_per_atom": -0.731, "structure_is_from": "the Materials Project"}, {"formula": "ZnS", "space_group": "F-43m", "share_of_atoms": 0.051, "formation_energy_eV_per_atom": -0.973, "structure_is_from": "the Materials Project"}], "energy_above_that_mixture_meV_per_atom": 204}, "structure": {"cell": {"a": 7.955, "b": 9.054, "c": 12.358, "alpha": 74.77, "beta": 74.22, "gamma": 71.04}, "sites": [["Zn", "2i", 0.2298, 0.1744, 0.2414], ["C", "2i", 0.0155, 0.442, 0.3633], ["C", "2i", 0.0707, 0.0489, 0.6825], ["C", "2i", 0.1204, 0.6303, 0.6553], ["C", "2i", 0.1517, 0.8716, 0.6921], ["C", "2i", 0.1921, 0.1932, -0.0015], ["C", "2i", 0.2513, 0.6089, 0.969], ["C", "2i", 0.2553, 0.749, 0.9929], ["C", "2i", 0.3166, 0.5992, 0.2967], ["C", "2i", 0.3139, 0.4603, 0.2547], ["C", "2i", 0.3891, 0.5383, 0.8864], ["C", "2i", 0.3986, 0.8134, 0.9328], ["C", "2i", 0.4538, 0.8786, 0.3883], ["C", "2i", 0.4727, 0.3896, 0.1696], ["O", "2i", 0.0725, 0.1299, 0.5663], ["N", "2i", 0.0399, 0.8016, 0.6541], ["N", "2i", 0.1797, 0.1551, 0.0987], ["N", "2i", 0.1855, 0.3926, 0.2845], ["N", "2i", 0.3608, 0.9812, 0.3326], ["N", "2i", 0.4699, 0.254, 0.1463], ["H", "2i", 0.0383, 0.4285, 0.6485], ["H", "2i", 0.0258, 0.8578, 0.5724], ["H", "2i", 0.0712, 0.9253, 0.2726], ["H", "2i", 0.0377, 0.3966, 0.4511], ["H", "2i", 0.1533, 0.5742, 0.7396], ["H", "2i", 0.1451, 0.0952, 0.7224], ["H", "2i", 0.1547, 0.8181, 0.7819], ["H", "2i", 0.1418, 0.5551, 1.0144], ["H", "2i", 0.149, 0.8082, 0.0559], ["H", "2i", 0.1933, 0.1455, 0.5356], ["H", "2i", 0.2464, 0.6066, 0.5908], ["H", "2i", 0.1926, 0.6426, 0.3569], ["H", "2i", 0.2917, 0.846, 0.6423], ["H", "2i", 0.3376, 0.6971, 0.2254], ["H", "2i", 0.388, 0.4288, 0.8669], ["H", "2i", 0.4087, 0.9226, 0.9479], ["H", "2i", 0.4319, 0.566, 0.3388], ["S", "2i", 0.2096, 0.2411, 0.8614], ["S", "2i", 0.4202, 0.2659, 0.535]], "relaxed_in": "r²SCAN+rVV10", "before_relaxation": {"source": "a measured one from the Crystallography Open Database", "space_group": "P-1", "cell": {"a": 8.143, "b": 9.179, "c": 12.677, "alpha": 74.26, "beta": 75.12, "gamma": 71.84}, "sites": [["Zn", "2i", 0.2318, 0.177, 0.2443], ["C", "2i", 0.0264, 0.4393, 0.3616], ["C", "2i", 0.0787, 0.0391, 0.6796], ["C", "2i", 0.1059, 0.6313, 0.6575], ["C", "2i", 0.1461, 0.8664, 0.6899], ["C", "2i", 0.1855, 0.1948, 0.0072], ["C", "2i", 0.265, 0.6031, 0.958], ["C", "2i", 0.2666, 0.7425, 0.9774], ["C", "2i", 0.312, 0.6034, 0.2934], ["C", "2i", 0.3132, 0.4628, 0.2557], ["C", "2i", 0.3979, 0.5336, 0.8805], ["C", "2i", 0.4035, 0.8078, 0.9188], ["C", "2i", 0.4492, 0.8812, 0.3842], ["C", "2i", 0.469, 0.3946, 0.1741], ["O", "2i", 0.0851, 0.1216, 0.5667], ["N", "2i", 0.0302, 0.7999, 0.6557], ["N", "2i", 0.1822, 0.1667, 0.1017], ["N", "2i", 0.1924, 0.3915, 0.2858], ["N", "2i", 0.3621, 0.9817, 0.3314], ["N", "2i", 0.4673, 0.2593, 0.1547], ["H", "2i", 0.0157, 0.4473, 0.6528], ["H", "2i", 0.0193, 0.8493, 0.5842], ["H", "2i", 0.042, 0.9368, 0.2804], ["H", "2i", 0.0432, 0.4025, 0.4384], ["H", "2i", 0.1399, 0.5783, 0.729], ["H", "2i", 0.1482, 0.0748, 0.7142], ["H", "2i", 0.1567, 0.8174, 0.7668], ["H", "2i", 0.1751, 0.5557, 0.9968], ["H", "2i", 0.1777, 0.7918, 0.0287], ["H", "2i", 0.1874, 0.1201, 0.5368], ["H", "2i", 0.2105, 0.6164, 0.5998], ["H", "2i", 0.2108, 0.6265, 0.3508], ["H", "2i", 0.2624, 0.8429, 0.644], ["H", "2i", 0.3077, 0.6913, 0.2315], ["H", "2i", 0.3976, 0.4401, 0.8654], ["H", "2i", 0.4053, 0.9025, 0.9314], ["H", "2i", 0.4169, 0.5829, 0.3222], ["S", "2i", 0.1923, 0.2346, 0.874], ["S", "2i", 0.4301, 0.2645, 0.5397]]}}, "measured": ["Measured at 298 K: a = 8.143 Å, b = 9.179 Å, c = 12.677 Å, α = 74.26°, β = 75.12° and γ = 71.84° (Zeitschrift für Kristallographie - New Crystal Structures 225, 679, 2010; COD 8102824). The relaxed volume is 6.6% smaller. In the measured cell, the relaxed fractional coordinates put every atom but H within 0.21 Å of its measured place, and every H within 0.41 Å. A measured place of H is often rough, above all where it was found with X-rays, which hardly see H and put it too near the atom that it is bonded to. One C atom's nearest N in the measured crystal lies at 1.14 Å, and in the relaxed one those two lie 1.17 Å apart. Either the calculation or the measurement may be at fault, since published coordinates are often much less sure than the cell."], "notes_on_the_results": {"notes": ["DFT reaches this structure both by itself and after a learned potential has taken the relaxation's first steps. No distortion of lower symmetry was looked for, except any that an order of spins or orbitals brings, so the crystal may be unstable against one.", "Its volume ends 7% smaller than in the measured structure from which it began. The calculation leaves out thermal and zero-point expansion.", "The strongest bonds, judged by their lengths, form separate ZnC₁₃ON₅H₁₇S₂ groups, and the shortest contact between those is O–H at 2.03 Å. Between atoms other than H it is O–N at 2.95 Å.", "No moments survive from a start with parallel spins.", "The band gap is direct, at the zone-boundary point k = (0.5, 0.5, 0). The valence bands are as high at a point near k = (0.36, 0.37, −0.07), to within 0.01 eV. The conduction bands are as low at a point near k = (−0.37, 0.41, 0.22), to within 0.01 eV. Here k is in the reciprocal axes of the conventional cell."]}, "run_times": {"relaxation_and_ground_state": ["The learned potential PET-MAD, first guess at the structure, which DFT may not use (78 atoms): 58 s on 4 vCPUs (AMD EPYC).", "r²SCAN+rVV10 single point, 2 runs (78 atoms, 12 k-points, spin-polarised): 29 to 42 s each on 16 vCPUs (Intel Xeon).", "r²SCAN+rVV10 relaxation, 4 runs (78 atoms): from 18 s (12 k-points, 11 steps) to 82 s (12 k-points, 14 steps) on 16 vCPUs, summing to 3.2 min.", "r²SCAN+rVV10 single point with band energies, 3 runs (78 atoms, 12 k-points): from 11 s (bands at 30 k-points) to 52 s (bands at 52 k-points) on 16 vCPUs, summing to 1.8 min.", "Together these used 1.7 vCPU-hours."]}}